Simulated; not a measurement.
{"formula": "SrHCl", "space_group": "P4/nmm", "property": "shifts of the vibrations at Γ with pressure", "method": {"name": "harmonic modes at Γ, from force constants by perturbation theory in r²SCAN, in cells with 2% less and more volume, with the shape and atoms relaxed", "program": "The DFT code, with our own scripts for the modes and their slopes", "known_error": "In our tests on 14 insulators without moments, half of 62 measured slopes, all under 10 cm⁻¹ per GPa, were met within 0.4, and nine in ten within 1.1."}, "notes": ["A Grüneisen parameter is −d ln ν/d ln V, and a slope is that times the frequency over the bulk modulus, both at zero pressure and 0 K.", "In our tests, two codes' Grüneisen parameters differed by up to 0.15 for lines above 170 cm⁻¹, and mostly by up to 0.4 for those from 90 to 150, and none under 90 was compared. For a line near 90 cm⁻¹ that pressure softens fast, they were −5.9 and −4.4.", "Polar modes are taken at their transverse frequencies.", "The remaining notes are on the crystal's structure and ground state.", "The gap in r²SCAN is typically 20 to 30% too narrow, by our tests."], "values": {"highest_mode_slope_cm-1_per_GPa": 19.7, "highest_mode_gruneisen_parameter": 0.86, "least_gruneisen_parameter_of_modes_from_50_cm-1": 0.84, "modes": [{"frequency_cm-1": 101, "symmetry": "Eg", "allowed_in": "Raman", "gruneisen_parameter": 1.1, "slope_cm-1_per_GPa": 2.8, "kinetic_energy_and_motion": "Sr 87%"}, {"frequency_cm-1": 137, "symmetry": "A2u", "allowed_in": "infrared", "gruneisen_parameter": 2.6, "slope_cm-1_per_GPa": 8.5, "kinetic_energy_and_motion": "Cl 71%, Sr 29%"}, {"frequency_cm-1": 137, "symmetry": "A1g", "allowed_in": "Raman", "gruneisen_parameter": 2.1, "slope_cm-1_per_GPa": 6.8, "kinetic_energy_and_motion": "Sr 82%, Cl 18%"}, {"frequency_cm-1": 140, "symmetry": "Eu", "allowed_in": "infrared", "gruneisen_parameter": 2.6, "slope_cm-1_per_GPa": 8.5, "kinetic_energy_and_motion": "Cl 71%, Sr 29%"}, {"frequency_cm-1": 169, "symmetry": "Eg", "allowed_in": "Raman", "gruneisen_parameter": 2.1, "slope_cm-1_per_GPa": 8.5, "kinetic_energy_and_motion": "Cl 87%"}, {"frequency_cm-1": 188, "symmetry": "A1g", "allowed_in": "Raman", "gruneisen_parameter": 0.98, "slope_cm-1_per_GPa": 4.3, "kinetic_energy_and_motion": "Cl 82%, Sr 18%"}, {"frequency_cm-1": 777, "symmetry": "Eu", "allowed_in": "infrared", "gruneisen_parameter": 1.39, "slope_cm-1_per_GPa": 25.4, "kinetic_energy_and_motion": "H 99%; stretches Sr–H"}, {"frequency_cm-1": 862, "symmetry": "B1g", "allowed_in": "Raman", "gruneisen_parameter": 1.15, "slope_cm-1_per_GPa": 23.3, "kinetic_energy_and_motion": "H 100%; stretches Sr–H"}, {"frequency_cm-1": 912, "symmetry": "Eg", "allowed_in": "Raman", "gruneisen_parameter": 0.84, "slope_cm-1_per_GPa": 18.0, "kinetic_energy_and_motion": "H 100%; stretches Sr–H"}, {"frequency_cm-1": 968, "symmetry": "A2u", "allowed_in": "infrared", "gruneisen_parameter": 0.86, "slope_cm-1_per_GPa": 19.7, "kinetic_energy_and_motion": "H 99%; stretches Sr–H"}], "bulk_modulus_GPa": 42, "percent_change_of_axes_for_1_percent_of_volume": {"a": 0.3, "c": 0.41}}, "structure": {"origin_choice": 2, "cell": {"a": 4.103, "c": 6.979}, "sites": [["Sr", "2c", 0.25, 0.25, 0.202], ["H", "2a", 0.75, 0.25, 0], ["Cl", "2c", 0.25, 0.25, 0.6489]], "relaxed_in": "r²SCAN", "starting_structure": "a measured one from the Crystallography Open Database"}, "ground_state": {"method": "r²SCAN", "program": "dft", "energy_above_hull_meV_per_atom": 0, "magnetic_order": "none"}, "notes_on_the_results": {"notes": ["A separate calculation of its harmonic spectrum, by frozen waves, found no imaginary mode at its own wavevectors."]}, "run_times": {"this_property": ["r²SCAN relaxation in a fixed cell, 5 runs (6 atoms, 384 k-points): from 8 s (2 steps) to 12 s (3 steps) on 4 vCPUs (AMD EPYC), summing to 50 s.", "r²SCAN DFPT Γ-point phonons with their ground state, 3 runs (6 atoms, 72 k-points): 22 to 24 s each on 4 vCPUs (Intel Xeon), summing to 69 s.", "Together these used 7.9 vCPU-minutes."]}}